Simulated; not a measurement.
{"formula": "PbSnTe2", "space_group": "P4/mmm", "property": "Raman spectrum", "method": {"name": "harmonic modes at Γ, from force constants by displacements in r²SCAN+rVV10", "program": "The DFT code, with our own scripts for the modes and their symmetries", "known_error": "In our tests on 40 insulators, half of 110 measured Raman lines were met within 1.4%, and nine in ten within 7%; none of those crystals had an imaginary mode at Γ."}, "notes": ["The vibrations are calculated without spin–orbit coupling, which can shift them with such heavy atoms.", "The remaining notes are on the crystal's structure and ground state.", "Without spin–orbit coupling, the gap in r²SCAN+rVV10 of a compound of Pb, Bi or Po can be far wider than the real one, as it is in PbTe and Bi₂Te₃.", "With spin–orbit coupling a gap in r²SCAN+rVV10 is usually too narrow, so it needn't be nearer the real one than the gap without."], "caution": "Some of these results are doubtful; see the notes after them.", "values": {"lines_allowed_by_symmetry": 0, "strongest_line_cm-1": null, "strongest_line_percent_of_area": null, "strongest_line_efficiency_1e-9_per_cm_per_sr": null, "total_efficiency_1e-9_per_cm_per_sr": null, "lines": [], "optical_modes_by_where_symmetry_allows_them": {"infrared": "3A2u + 3Eu"}}, "structure": {"cell": {"a": 4.537, "c": 6.414}, "sites": [["Pb", "1a", 0, 0, 0], ["Sn", "1d", 0.5, 0.5, 0.5], ["Te", "1b", 0, 0, 0.5], ["Te", "1c", 0.5, 0.5, 0]], "relaxed_in": "r²SCAN+rVV10", "starting_structure": "an ordered model of a disordered alloy, made by putting other elements into a structure from the Materials Project or the Crystallography Open Database and relaxing it with the learned potential PET-OMat"}, "ground_state": {"method": "r²SCAN+rVV10", "program": "dft", "energy_above_hull_meV_per_atom": 8, "magnetic_order": "none"}, "notes_on_the_results": {"notes": ["There is no first-order Raman line. Weaker scattering by pairs of phonons isn't calculated.", "No strongest line or area counts as a value, since the structure is unstable as calculated.", "An imaginary frequency means that in r²SCAN+rVV10 the crystal would distort along that vibration. Moving the atoms along the vibration at 50i cm⁻¹ would lower the space group to Amm2 or Pmm2, or further, depending on how its components are combined.", "An imaginary mode, Eu at 50i cm⁻¹, isn't Raman-active, and so isn't among the lines.", "Its harmonic spectrum, by frozen waves, has a mode of 41i cm⁻¹ at Γ, so the crystal may distort at 0 K, and all of this is for the undistorted structure."]}, "run_times": {"this_property": ["r²SCAN+rVV10 finite-difference Γ-point phonons with their ground state (4 atoms, 256 k-points): 15 s on 16 vCPUs (AMD EPYC)."]}}